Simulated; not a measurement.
{"material": "rutile TiO₂ with 1 Al for Ti and 1 V for Ti in 8 formula units, in the lowest arrangement found, stress-free", "wanted": "its energy against competing phases", "series": ["rutile TiO₂ with 1 Al for Ti in 8 formula units, made neutral, in the lowest arrangement found, stress-free: what makes it neutral changes", "rutile TiO₂ with 1 Al for Ti and 1 M for Ti in 8 formula units, in the lowest arrangement found, stress-free: M changes", "rutile TiO₂ with n times 1 Al for Ti and 1 V for Ti, in the lowest arrangement found, stress-free: the share changes", "rutile TiO₂ with 1 M for Ti and 1 V for Ti in 8 formula units, in the lowest arrangement found, stress-free: M changes"], "method": "Plane-wave PAW DFT in VASP 6.6.1 (a patched build, r10), at 0 K and without spin, in a neutral periodic cell, Ti₆AlVO₁₆. It has a cutoff of 600 eV, mostly the GW potentials, a correction for Pulay stress, and 16 k-points, moved a quarter of a step off Γ. The learned potential PET-MAD relaxed all 4 distinct arrangements of the added and missing atoms. It then searched for distortions from 37 shaken starts, and PBEsol relaxed its lowest 3 minima and went on from the lowest. Each functional relaxed the atoms and the lattice itself, and went on downhill wherever a vibration at Γ was unstable, alone or with a strain, whose stiffness was taken from the learned potential. So only distortions with this cell's period were tried. Each other phase has its own search and relaxations, in a cell and on a k-mesh of its own. The α-PbO₂-type and brookite cells had no test of their vibrations in DFT. HSE06's energies are for the r²SCAN+rVV10 structures, as PBEsol's on a fine k-mesh plus the hybrid's change from it on a coarse one.", "definitions": "A formula unit is that of the undoped host, TiO₂, with its share of any added or missing atoms. Energies have no zero-point or thermal part, and no surfaces. A cell's framework is the bonds of the cations on Ti's sites, up to 1.3 times each one's mean length. The cell counts as its phase while it keeps most of the ideal framework's bonds, gains few others, and keeps roughly its shape, so it may be tilted, distorted, or rebuilt around a dopant. Coordinations are Hoppe's effective ones.", "known_errors": ["Against measurements, where the first method is judged by marks that were set beforehand.", "The enthalpy from undoped rutile to anatase, brookite and α-PbO₂-type TiO₂, in r²SCAN+rVV10, PBEsol, the LDA and HSE06: 3 changes are off by 169%, 287%, 240% and 305% of their mean size (mark 50%); the sign is right in 0, 0, 0 and 0 of 3 (mark 100%). That misses.", "Every method here puts undoped anatase, brookite and α-PbO₂-type TiO₂ below rutile, though all three are measured to lie above it.", "In four cases, finer k-meshes moved these energies by up to 1.5 meV per formula unit (6% of that difference), and HSE06's by up to 4 meV (1% of that one).", "A doped cell is one arrangement, and not an average over them. So the arrangement, and the cell's shape, can decide the sign of a change, and of a trend with the share.", "The learned potential slightly favours polar forms. Of the first 135 cells that were searched again from another seed, two ended lower, by 1 and 4 meV per formula unit. "], "the anatase phase's energy over the rutile one's, in meV per formula unit": {"r²SCAN+rVV10": 31.0, "PBEsol": -21.8, "LDA": -1.8, "HSE06": -43.6, "methods_agree_on_the_sign": "no"}, "the α-PbO₂-type phase's energy over the rutile one's, in meV per formula unit": {"r²SCAN+rVV10": -30.5, "PBEsol": -24.3, "LDA": -36.8, "HSE06": -4.1, "methods_agree_on_the_sign": "yes"}, "the brookite phase's energy over the rutile one's, in meV per formula unit": {"r²SCAN+rVV10": -4.4, "PBEsol": -24.3, "LDA": -22.5, "HSE06": -19.4, "methods_agree_on_the_sign": "yes"}, "changes": {"from": "rutile TiO₂, stress-free", "the anatase phase's energy over the rutile one's, in meV per formula unit": {"r²SCAN+rVV10": 35.3, "PBEsol": 41.0, "LDA": 32.8, "HSE06": 47.7, "methods_agree_on_the_sign": "yes"}, "the α-PbO₂-type phase's energy over the rutile one's, in meV per formula unit": {"r²SCAN+rVV10": -3.9, "PBEsol": -1.9, "LDA": -8.3, "HSE06": 2.1, "methods_agree_on_the_sign": "no"}, "the brookite phase's energy over the rutile one's, in meV per formula unit": {"r²SCAN+rVV10": 11.3, "PBEsol": 17.0, "LDA": 8.9, "HSE06": 21.4, "methods_agree_on_the_sign": "yes"}}, "each_phase_in_r²SCAN+rVV10": {"rutile": {"space_group": "P1", "a_b_c_A": [4.572, 4.568, 2.926], "volume_per_formula_unit_A3": 30.55, "mean_bond_A_and_coordination": {"Ti": [1.933, 5.5], "V": [1.798, 4.4], "Al": [1.913, 6.0]}, "framework's_bonds": {"ideal": 48, "lost": 0, "new": 0}, "largest_shift_from_an_ideal_site_A": 0.27, "HSE06_gap_eV": 3.01}, "anatase": {"space_group": "P2", "a_b_c_A": [3.742, 3.742, 9.456], "volume_per_formula_unit_A3": 33.09, "mean_bond_A_and_coordination": {"Ti": [1.938, 5.9], "Al": [1.901, 5.9], "V": [1.863, 5.8]}, "framework's_bonds": {"ideal": 48, "lost": 0, "new": 0}, "largest_shift_from_an_ideal_site_A": 0.11, "HSE06_gap_eV": 3.1}, "α-PbO₂-type": {"space_group": "C2", "a_b_c_A": [4.499, 5.465, 4.843], "volume_per_formula_unit_A3": 29.77, "mean_bond_A_and_coordination": {"Ti": [1.932, 5.4], "Al": [1.908, 5.9], "V": [1.804, 4.6]}, "framework's_bonds": {"ideal": 48, "lost": 0, "new": 0}, "largest_shift_from_an_ideal_site_A": 0.15, "HSE06_gap_eV": 3.46}, "brookite": {"space_group": "P1", "a_b_c_A": [9.071, 5.397, 5.083], "volume_per_formula_unit_A3": 31.1, "mean_bond_A_and_coordination": {"Ti": [1.937, 5.7], "V": [1.823, 4.9], "Al": [1.899, 5.9]}, "framework's_bonds": {"ideal": 48, "lost": 0, "new": 0}, "largest_shift_from_an_ideal_site_A": 0.2, "HSE06_gap_eV": 3.26}}, "run_times": ["a search with the learned potential PET-MAD, 4 runs (24 atoms): 91 to 144 s each on 16 vCPUs (AMD EPYC).", "PBEsol relaxation in VASP, 22 runs (24 atoms): 87 to 1,107 s each on 16 vCPUs (AMD EPYC, Intel Xeon).", "PBEsol forces on displaced atoms in VASP, 15 runs (24 atoms): 553 to 1,518 s each on 16 vCPUs (AMD EPYC, Intel Xeon).", "r²SCAN+rVV10 relaxation in VASP, 4 runs (24 atoms): 376 to 1,292 s each on 16 vCPUs (AMD EPYC, Intel Xeon).", "PBEsol permittivity and Born charges by perturbation theory in VASP, 3 runs (24 atoms): 706 to 1,043 s each on 16 vCPUs (AMD EPYC, Intel Xeon).", "r²SCAN+rVV10 forces on displaced atoms in VASP, 10 runs (24 atoms): 450 to 1,421 s each on 16 vCPUs (AMD EPYC, Intel Xeon).", "r²SCAN+rVV10 relaxation under constant forces in VASP, 2 runs (24 atoms): 1,242 to 1,727 s each on 16 vCPUs (AMD EPYC).", "r²SCAN+rVV10 levels on a fine mesh in VASP (24 atoms): 502 s on 16 vCPUs (AMD EPYC).", "PBEsol relaxation under constant forces in VASP, 2 runs (24 atoms): 212 to 312 s each on 16 vCPUs (AMD EPYC, Intel Xeon).", "PBEsol levels on a fine mesh in VASP, 5 runs (24 atoms): 205 to 482 s each on 16 vCPUs (AMD EPYC).", "LDA relaxation in VASP, 4 runs (24 atoms): 80 to 435 s each on 16 vCPUs (AMD EPYC, Intel Xeon).", "LDA forces on displaced atoms in VASP, 3 runs (24 atoms): 336 to 758 s each on 16 vCPUs (AMD EPYC, Intel Xeon).", "LDA permittivity and Born charges by perturbation theory in VASP (24 atoms): 794 s on 16 vCPUs (AMD EPYC).", "LDA relaxation under constant forces in VASP, 2 runs (24 atoms): 187 to 293 s each on 16 vCPUs (AMD EPYC, Intel Xeon).", "LDA levels on a fine mesh in VASP (24 atoms): 223 s on 16 vCPUs (AMD EPYC).", "HSE06 single point in VASP, 4 runs (24 atoms): 456 to 648 s each on 32 vCPUs (AMD EPYC, Intel Xeon).", "dielectric-dependent hybrid single point in VASP (24 atoms): 509 s on 32 vCPUs (AMD EPYC).", "a search with the learned potential PET-MAD, 2 runs (24 atoms): 102 to 104 s each on 32 vCPUs (AMD EPYC, Intel Xeon)."]}